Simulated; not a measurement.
{"formula": "Ru7IrO16", "space_group": "Immm", "property": "surface energy and work function", "of": {"face": "(0 1 1)", "terminations": ["O, with RuO2 at 0.40 Å, O at 0.80 Å, Ru at 1.10 Å, O at 1.42 Å, RuO2 at 1.81 Å, O at 2.22 Å, Ru at 2.52 Å, O at 2.84 Å and IrO2 at 3.23 Å beneath it as cut", "Ru, with O at 0.32 Å, RuO2 at 0.71 Å, O at 1.11 Å, Ru at 1.41 Å, O at 1.73 Å and IrO2 at 2.12 Å beneath it as cut"]}, "method": {"name": "r²SCAN on a slab", "program": "dft", "known_error": "In our r²SCAN tests on four faces of Fe and Ni, work functions were 0.25 to 1.0 eV too low, and Fe's mean surface energy matched measurement; other magnets' are untested."}, "notes": ["Those differ slightly, which adds to the error of any difference between the runs, and can by itself fail a check.", "The slab was started in the crystal's magnetic order, and no other was tried at the face.", "The surface stress is rough: in our test on one face of a metal, it went from 0.8 to 1.9 N/m with the mesh and the thickness.", "The moments are sizes, for each element's outermost atoms, however deep those lie. Each is within a sphere whose radius is about 0.4 of its atom's shortest bond, so a change in that bond at the face changes the value by that alone.", "The cut breaks 15.7 Ru–O (1.93 to 2.00 Å) bonds per nm², for the two new faces together.", "The slab's two sides differ, so its energy and stress are their means, and any pair of numbers is in the order of the terminations.", "The slab is bare and stoichiometric. A learned potential (PET-OMat) chose its cut and starting positions, from which r²SCAN relaxed it, with its middle held. A reconstruction may have been missed, and no other thickness was tried.", "The values leave out spin–orbit coupling.", "The remaining notes are on the crystal's structure and ground state.", "Without a U, r²SCAN can turn an insulating oxide or halide with moments into a metal.", "The magnetic orders were compared without spin–orbit coupling, which is strong on Ru, and can change which is lowest.", "r²SCAN can give a metal moments that are too large, or that the real one lacks, and can choose the wrong order."], "values": {"mean_surface_energy_J_per_m2": 1.92, "work_function_eV": [5.65, 4.41], "mean_tensile_surface_stress_averaged_over_directions_N_per_m": -0.3, "outer_atoms_move_out_from_slab_middle_A": [{"O": -0.03}, {"Ru": -0.19}], "moment_within_spheres_of_topmost_atoms_μB": [{"Ru": 0.88}, {"Ru": 0.44}], "their_moment_within_spheres_in_the_crystal_μB": [{"Ru": 0.7}, {"Ru": 0.69}]}, "structure": {"cell": {"a": 6.351, "b": 6.353, "c": 12.48}, "sites": [["Ru", "2a", 0, 0, 0], ["Ru", "4i", 0, 0, 0.2495], ["Ru", "4j", 0.5, 0, 0.1246], ["Ru", "4j", 0.5, 0, 0.3746], ["Ir", "2c", 0.5, 0.5, 0], ["O", "4e", 0.3042, 0, 0], ["O", "4f", 0.1944, 0.5, 0], ["O", "8l", 0, 0.1956, 0.1251], ["O", "8l", 0, 0.1943, 0.3746], ["O", "8m", 0.3055, 0, 0.2497]], "relaxed_in": "r²SCAN", "starting_structure": "an ordered model of a disordered alloy, made by putting other elements into a structure from the Materials Project or the Crystallography Open Database and relaxing it with the learned potential PET-OMat", "slab": {"atoms": 48, "thickness_A": 11.3, "surface_cell": {"a": 6.35, "b": 7.69, "gamma": 65.6}}}, "ground_state": {"method": "r²SCAN", "program": "dft", "energy_above_hull_meV_per_atom": 0, "magnetic_order": "ferrimagnetic"}, "notes_on_the_results": {"notes": ["Another cut of this face gives 1.93 J/m², as the mean of its two sides.", "Another cut of this face gives 1.95 J/m², as the mean of its two sides.", "Another cut of this face gives 1.96 J/m²."]}, "run_times": {"this_property": ["The learned potential PET-OMat, first guess at the structure, which DFT may not use (24 atoms): 9 s on 4 vCPUs (AMD EPYC).", "The learned potential PET-OMat, screening and relaxations of candidate slabs, 3 runs (at most 96 atoms): from 78 s (1 face) to 5.6 min (12 faces) on 16 vCPUs (AMD EPYC), summing to 10 min.", "r²SCAN relaxation in a fixed cell, 4 runs (spin-polarised, cell with vacuum): from 1.7 min (48 atoms, 36 k-points, 5 steps) to 3.5 min (96 atoms, 18 k-points, 6 steps) on 16 vCPUs (AMD EPYC), summing to 10 min.", "r²SCAN single point, 2 runs (spin-polarised, cell with vacuum): 8.9 min (48 atoms, 81 k-points) and 20 min (96 atoms, 45 k-points) on 16 vCPUs (AMD EPYC).", "r²SCAN single point (96 atoms, 40 k-points, spin-polarised, cell with vacuum): 16 min on 32 vCPUs (AMD EPYC).", "r²SCAN single point, 6 runs (spin-polarised): from 1.7 min (24 atoms, 972 k-points) to 7.3 min (48 atoms, 480 k-points) on 16 vCPUs, summing to 20 min.", "r²SCAN single point, 2 runs (96 atoms, 40 k-points, spin-polarised, cell with vacuum): 6.8 to 13 min each on 32 vCPUs.", "r²SCAN relaxation in a fixed cell, 3 runs (96 atoms, 20 k-points, spin-polarised, cell with vacuum): from 76 min (6 steps) to 86 min (8 steps) on 16 vCPUs (AMD EPYC), summing to 4.1 h.", "Together these used 103 vCPU-hours.", "These runs were for 7 cuts of its faces together."]}}